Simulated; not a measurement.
{"formula": "BaLa2Ge2S8", "space_group": "Cc", "property": "refractive index and optical absorption", "method": {"name": "r²SCAN+rVV10 by independent particles, moved to HSE06's gap, without excitons, local fields, phonons or spin–orbit coupling", "program": "dft", "known_error": "In our tests on 54 crystals with direct gaps over 1.2 eV, it missed the refractive index measured below the gap by 3% on average, while Abbe numbers were about a quarter too high, and absorption near the edge was often only half the measured."}, "notes": ["r²SCAN+rVV10 misplaces the f levels of La, so the transitions from or to them are unreliable.", "The onsets share the error of HSE06's gap. In our tests on 150 semiconductors to which it gave 1 to 4 eV, HSE06 missed the measured gap by 0.3 eV on average, and was up to about 1 eV too narrow in ionic ones.", "Coordinates of k are in the reciprocal axes of the conventional cell.", "The remaining notes are on the crystal's structure and ground state.", "The gap in r²SCAN+rVV10 is typically 20 to 30% too narrow, by our tests."], "structure": {"cell": {"a": 15.631, "b": 9.332, "c": 10.44, "beta": 118.52}, "sites": [["Ba", "4a", 0, 0.0735, 0], ["La", "4a", 0.1746, 0.4432, 0.4849], ["La", "4a", 0.3308, 0.0963, 0.9884], ["Ge", "4a", 0.0888, 0.2669, 0.7224], ["Ge", "4a", 0.2599, 0.2366, 0.2578], ["S", "4a", 0.0034, 0.4057, 0.7897], ["S", "4a", 0.0091, 0.2712, 0.4793], ["S", "4a", 0.1091, 0.0548, 0.8222], ["S", "4a", 0.1165, 0.3358, 0.1798], ["S", "4a", 0.2393, 0.3506, 0.796], ["S", "4a", 0.2626, 0.0134, 0.19], ["S", "4a", 0.33, 0.2366, 0.5006], ["S", "4a", 0.3367, 0.3661, 0.1636]], "relaxed_in": "r²SCAN+rVV10", "starting_structure": "a guess, made by putting other elements into another crystal's structure, and relaxing or resizing it with learned potentials"}, "values": {"refractive_index_at_long_wavelengths": 2.32, "electronic_permittivity": 5.38, "refractive_index_at_589_nm": 2.42, "refractive_index_at_589_nm_by_polarisation": {"along b": 2.4, "nearly perpendicular to the bc plane": 2.41, "at 7° from c": 2.45}, "birefringence_at_long_wavelengths": 0.044, "birefringence_at_589_nm": 0.047, "abbe_number": 17, "onset_of_direct_absorption_at_1_per_μm_eV": 3.53, "onset_above_band_gap_eV": 0.12, "onset_of_direct_absorption_at_10_per_μm_eV": 4.18, "direct_absorption_at_589_nm_per_μm": 0, "efficiency_of_an_ideal_solar_cell_0.5_μm_thick_by_direct_absorption_percent": 1.2}, "ground_state": {"method": "r²SCAN+rVV10", "program": "dft", "energy_above_hull_meV_per_atom": 0, "magnetic_order": "none"}, "notes_on_the_results": {"notes": ["Every transition is moved up by 0.72 eV, which makes the least direct gap 3.49 eV, as in HSE06. The band gap in HSE06 is 3.41 eV, and without phonons nothing is absorbed between the two.", "The transition across r²SCAN+rVV10's least direct gap, at a point near k = (0.33, 0.43, −0.1), is weak: its Kane energy 2|p|²/m is 0.04 eV, as a mean over polarisations. The first transition at that point whose mean Kane energy is 1 eV or more lies 1.37 eV higher.", "Some polarisation reaches 1 per μm at 3.50 eV, and at 3.60 eV all of them do, a spread of 0.09 eV. The first polarisation lies at 30° from a and the last nearly perpendicular to the ab plane, 69° apart.", "Up to 10 eV, the mean ε₂, smoothed, has a peak of 9.9 at 7.3 eV."]}, "run_times": {"this_property": ["HSE06 single point with band energies (26 atoms, 16 k-points, bands at 6 k-points): 66 s on 32 vCPUs (AMD EPYC).", "r²SCAN+rVV10 single point with independent-particle optics, 2 runs (26 atoms, 3×3×3 k-mesh): 46 s (1 k-point for the optics, 111 empty bands) and 9.8 min (179 empty bands) on 16 vCPUs (AMD EPYC).", "Together these used 3.4 vCPU-hours."]}}